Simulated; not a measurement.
{"title": "BH₃(g) → BH₂* + H*, at an adatom and the nearest rest atom (bare Ge and bare Ge) on Ge(111)-2×2 with adatoms", "sort": "dissociative adsorption", "process": "epitaxy on Ge from the vapour, or its doping, pretreatment or contamination", "equation": "BH₃(g) → BH₂* + H*", "surface": "Ge(111)-2×2 with adatoms: one adatom over a second-layer atom (the T4 site) and one rest atom in each 2×2 unit, as a model of the clean face's larger reconstruction. It is clean. The site is an adatom and the nearest rest atom (Ge and Ge), which are bare. In the equation, * marks a group on the surface.", "molecules": ["borane"], "series": [{"series": "dissociative adsorption, as the crystal changes (reaction: BH₃(g) → BH₂* + H*; face: (111)-2×2 with adatoms; cover of the other sites: none; site: an adatom and the nearest rest atom)", "what_changes": "the crystal", "here": "Ge, at an adatom and the nearest rest atom (bare Ge and bare Ge)"}, {"series": "dissociative adsorption, as the face changes (reaction: BH₃(g) → BH₂* + H*; crystal: Ge; cover of the other sites: none)", "what_changes": "the face", "here": "(111)-2×2 with adatoms, at an adatom and the nearest rest atom (bare Ge and bare Ge)"}, {"series": "dissociative adsorption, as the reaction changes (crystal: Ge; face: (111)-2×2 with adatoms; cover of the other sites: none; at an adatom and the nearest rest atom (bare Ge and bare Ge))", "what_changes": "the reaction", "here": "BH₃(g) → BH₂* + H*"}], "method": {"slab": "The slab has 8 atomic layers, and was built at the bulk's r²SCAN+rVV10 lattice constants. Its lowest two layers are held, as is the underside's ending of H. The top's reconstruction and cover were chosen, and weren't tested against others. For this record DFT relaxed all but the 36 held atoms of the slab's 111 (Ge₉₉H₁₂), in a periodic cell of 13.86 by 13.86 Å at 60° (1.66 nm²) that is 27.5 Å high.", "dft": "Plane-wave PAW DFT in our DFT code, with a cutoff of 510 eV (around which the plane waves fade out), a 2×2 mesh of k-points shifted from Γ by 0.5 and 0.5 of a step, Gaussian smearing of 0.02 eV and a dipole correction. Each gas is one molecule in a box, at the same cutoff. Structures were converged on r²SCAN+rVV10's own forces, to 0.03 eV/Å unless a doubt says otherwise, by our optimiser, in which a learned potential only chooses the next point. Each energy is then a single point with a search for lower electronic states, magnetic ones included. The values in HSE06-D3(BJ), rev-vdW-DF2 and RPBE are such single points on r²SCAN+rVV10's structures, and not those methods' own minima or saddles. RPBE has no dispersion term, so can put a state that dispersion binds, as it does a large adsorbed molecule, far too high.", "search": "Paths were searched with the potential PET-MAD (PET-MAD-S 1.6, learned from r²SCAN without spin), with D3(BJ) added. From 4 choices of reacting atoms it relaxed 96 poses with the bonds half made, tried to climb from 13 of them to saddles, and drove the bonds from 26 other starts, and found 12 paths, repeats included. The choices were of these sorts: BH₂ goes to the Ge adatom and H to the Ge rest atom; BH₂ goes to the Ge rest atom and H to the Ge adatom. 3 of the lowest paths were then tried in DFT. The record gives one that runs downhill from the gas if there is one, and otherwise the lowest, preferring those without side reactions. Each saddle has a negative curvature in DFT, and was followed down on both sides. A lower path, or another reaction altogether, may exist. Any barrier between the gas and the path's start wasn't searched for in DFT.", "zero_point_terms": "They are harmonic, from the vibrations of 15 atoms at and around the reacting bonds, with all the others held. Each is for r²SCAN+rVV10's own states, and needn't suit a method whose value is between others.", "warnings": "The optimiser's points go through the program's interface for dynamics, which can warn of a trajectory's energy whenever the search jumps to an unrelated structure. A real change of electronic state at a given structure shows against its single point, and is then listed as a doubt."}, "known_errors": ["This sort of step missed our check against measurements. Against 3 measured activation energies of hydrides' and HCl's sticking on Si(001) and Ge(001), with zero-point terms added and the lowest of our mechanisms for each, r²SCAN+rVV10 was off by 0.33 eV on average (98% of their mean size), and too low in each. On the same structures the error was 0.26 eV (77%) in HSE06-D3(BJ), 0.21 eV (62%) in rev-vdW-DF2, 0.19 eV (57%) in RPBE. An apparent activation energy of sticking is only a rough measure of the saddle's energy from the gas.", "In 94 random steps of this kind, a second search with two to four times the tries found a path more than 0.1 eV lower, or one with no barrier, in 6, where barriers averaged 1.0 eV. Six slower ones hadn't ended, and neither search can find a mechanism that wasn't among its routes.", "On our structures, mostly of non-metals, VASP's single points repeated 133 of r²SCAN+rVV10's barriers to 0.008 eV on average (1% of their mean size), and 159 reaction energies to 0.012 eV (1%). A finer k-mesh moved such values by under 0.01 eV on average (under 1%), and by 0.17 eV at most.", "Energies are electronic ones, extrapolated to no smearing, with no zero-point, thermal or entropy terms and no spin–orbit coupling. They hold for this slab and coverage, and the slab's size wasn't varied for this case."], "doubts": ["Some of these results are doubtful; see the notes after them."], "reacting_bonds": {"site_and_mechanism": "BH₂ goes to the Ge rest atom and H to the Ge adatom", "bonds_to_form": ["B112–Ge3", "H113–Ge110"], "bonds_to_break": ["B112–H113"], "bonds_free_to_break_or_stay": ["Ge110–Ge4"]}, "outcome": "Two saddles were found on the path.", "values": [{"quantity": "barrier", "definition": "The energy of saddle 2 less that of the path's start. It's the path's largest rise from a minimum to a later saddle.", "eV": {"r²SCAN+rVV10": 1.04, "HSE06-D3(BJ)": 0.99, "rev-vdW-DF2": 1.1, "RPBE": 1.15}, "agreement": "The slab's 3 methods with dispersion span 0.11 eV, or 11% of r²SCAN+rVV10's value.", "zero_point_term_to_add_eV": {"r²SCAN+rVV10": -0.06}}, {"quantity": "saddle's energy from the gas", "definition": "The energy of saddle 2 less that of the reactants apart. It's negative where the saddle lies below the gas's level.", "eV": {"r²SCAN+rVV10": -0.22, "HSE06-D3(BJ)": -0.31, "rev-vdW-DF2": -0.02, "RPBE": 0.29}, "agreement": "The slab's 3 methods with dispersion agree on the sign, and span 0.29 eV, or 132% of r²SCAN+rVV10's value. RPBE, without dispersion, has the opposite sign to r²SCAN+rVV10.", "zero_point_term_to_add_eV": {"r²SCAN+rVV10": 0.01}}, {"quantity": "reverse barrier", "definition": "The energy of saddle 2 less that of the path's end. It's the largest such rise on the way back from the path's end.", "eV": {"r²SCAN+rVV10": 0.43, "HSE06-D3(BJ)": 0.44, "rev-vdW-DF2": 0.32, "RPBE": 0.37}, "agreement": "The slab's 3 methods with dispersion span 0.12 eV, or 28% of r²SCAN+rVV10's value.", "zero_point_term_to_add_eV": {"r²SCAN+rVV10": -0.03}}, {"quantity": "adsorption energy", "definition": "The energy of the path's start less that of the reactants apart. It's negative where the gas binds. In that state Ge3–B112 formed already, though none of the step's bonds has parted. Only places near the reacting sites were searched.", "eV": {"r²SCAN+rVV10": -1.26, "HSE06-D3(BJ)": -1.29, "rev-vdW-DF2": -1.12, "RPBE": -0.86}, "agreement": "The slab's 3 methods with dispersion agree on the sign, and span 0.17 eV, or 13% of r²SCAN+rVV10's value. RPBE, without dispersion, has the same sign as r²SCAN+rVV10.", "zero_point_term_to_add_eV": {"r²SCAN+rVV10": 0.07}}, {"quantity": "reaction energy", "definition": "The energy of the path's end less that of the reactants apart. It's negative where the step releases energy. The product is the minimum in which this path ends, and may not be the lowest.", "eV": {"r²SCAN+rVV10": -0.66, "HSE06-D3(BJ)": -0.74, "rev-vdW-DF2": -0.34, "RPBE": -0.08}, "agreement": "The slab's 3 methods with dispersion agree on the sign, and span 0.40 eV, or 61% of r²SCAN+rVV10's value. RPBE, without dispersion, has the same sign as r²SCAN+rVV10.", "zero_point_term_to_add_eV": {"r²SCAN+rVV10": 0.03}}, {"quantity": "reaction energy to the lowest product found", "definition": "The same equation's energy, to the lowest product of a separate search over sites and conformers, which a learned potential proposed and DFT relaxed. No path to that product was calculated. This case's series take this value. Its route or site, before it relaxed: BH₂ goes to the Ge adatom and H to the Ge rest atom. In it Ge3 is bonded to H113, Ge15, Ge17 and Ge14; Ge4 is bonded to Ge13, Ge18, Ge16 and Ge110; Ge110 is bonded to B112, Ge2, Ge4 and Ge16; B112 is bonded to H115, H114, Ge110 and Ge6; H113 is bonded to Ge3.", "eV": {"r²SCAN+rVV10": -1.81, "HSE06-D3(BJ)": -1.89, "rev-vdW-DF2": -1.38, "RPBE": -1.09}, "agreement": "The slab's 3 methods with dispersion agree on the sign, and span 0.51 eV, or 28% of r²SCAN+rVV10's value. RPBE, without dispersion, has the same sign as r²SCAN+rVV10."}], "rate_constants": {"about": "log₁₀ of rates in s⁻¹ over one saddle at one site, by harmonic transition-state theory. Each takes its method's energies, and r²SCAN+rVV10's quantum vibrations of the atoms that the zero-point terms cover, with those under 50 cm⁻¹ raised to that. The spread is that of the methods with dispersion. It isn't the whole error, since tunnelling, other paths, anharmonic motion and the other atoms' entropy are left out. None is given where a barrier is too low for the theory, or from a molecule that the method binds by under 3kT. They haven't been checked against measurements, and aren't rates of growth or etching.", "tables": [{"of": "From the gas over saddle 2. It's for a free site and an ideal gas at 1 Torr, and holds while adsorbed molecules mostly desorb again. None is given where they would mostly fill the site.", "rates": [{"celsius": 300, "log10_per_second": {"r²SCAN+rVV10": null, "HSE06-D3(BJ)": null, "rev-vdW-DF2": 2.4, "RPBE": -0.3}}, {"celsius": 400, "log10_per_second": {"r²SCAN+rVV10": 3.9, "HSE06-D3(BJ)": 4.6, "rev-vdW-DF2": 2.4, "RPBE": 0.1}, "spread_in_decades": 2.2}, {"celsius": 500, "log10_per_second": {"r²SCAN+rVV10": 3.8, "HSE06-D3(BJ)": 4.3, "rev-vdW-DF2": 2.4, "RPBE": 0.4}, "spread_in_decades": 1.9}]}, {"of": "From the path's start over saddle 2. The molecule can desorb instead, so this doesn't rank gases by how readily they react.", "rates": [{"celsius": 300, "log10_per_second": {"r²SCAN+rVV10": 3.4, "HSE06-D3(BJ)": 3.8, "rev-vdW-DF2": 2.8, "RPBE": 2.4}, "spread_in_decades": 1.0}, {"celsius": 400, "log10_per_second": {"r²SCAN+rVV10": 4.7, "HSE06-D3(BJ)": 5.0, "rev-vdW-DF2": 4.2, "RPBE": 3.9}, "spread_in_decades": 0.8}, {"celsius": 500, "log10_per_second": {"r²SCAN+rVV10": 5.6, "HSE06-D3(BJ)": 6.0, "rev-vdW-DF2": 5.2, "RPBE": 4.9}, "spread_in_decades": 0.8}]}, {"of": "Backwards from the path's end over saddle 2.", "rates": [{"celsius": 300, "log10_per_second": {"r²SCAN+rVV10": 9.0, "HSE06-D3(BJ)": 9.0, "rev-vdW-DF2": 10.0, "RPBE": 9.6}, "spread_in_decades": 1.0}, {"celsius": 400, "log10_per_second": {"r²SCAN+rVV10": 9.6, "HSE06-D3(BJ)": 9.6, "rev-vdW-DF2": 10.4, "RPBE": 10.1}, "spread_in_decades": 0.8}, {"celsius": 500, "log10_per_second": {"r²SCAN+rVV10": 10.0, "HSE06-D3(BJ)": 10.0, "rev-vdW-DF2": 10.7, "RPBE": 10.4}, "spread_in_decades": 0.7}]}]}, "states": {"about": "All of these are r²SCAN+rVV10's, unless a key names another method. An atom's number is its place in the cell, and a bonded neighbour is any atom within about 1.3 times the sum of the covalent radii, which at a saddle can be a mere contact. Energies count from the surface before the step, with any arriving gas far away. An imaginary wavenumber is from DFT's curvature along a direction that the optimiser's model gave, so its size is a lower limit. Stiff vibrations are the harmonic ones above 1300 cm⁻¹, of the atoms around the reacting bonds alone. Bader's charges are left out where their basins were doubtful, and on a slab with covalent bonds between like atoms, where their signs can mislead. Löwdin's are on another scale, and are too positive by the electrons that their orbitals miss, as their mean shows. A slab's gap and edges are those of the whole thin slab at its k-points, surface states and underside included, so they aren't the material's own. Those points omit Γ, so they can overstate even the slab's gap, and serve only to compare states. Where a molecule has no bound empty level, its LUMO is a state of its box. The dipole is the whole cell's, and is positive where its positive end is on top.", "in_order": [{"state": "the surface before the step", "is": "a minimum", "lengths_Å": {"Ge110–Ge4": 2.63}, "bonded_neighbours_Å": {"Ge3": "Ge14 2.48, Ge17 2.48, Ge15 2.48", "Ge4": "Ge16 2.49, Ge13 2.50, Ge18 2.50, Ge110 2.63", "Ge110": "Ge16 2.59, Ge2 2.62, Ge4 2.63, Ge6 2.63"}, "loewdin_charges_e": {"Ge3": -0.09, "Ge4": 0.03, "Ge110": 0.11, "mean of all atoms": 0.03}, "gap_eV": {"r²SCAN+rVV10": 0.6, "HSE06-D3(BJ)": 0.87}, "band_edges_from_the_vacuum_eV": {"r²SCAN+rVV10": {"highest_filled": -4.81, "lowest_empty": -4.21}, "HSE06-D3(BJ)": {"highest_filled": -4.88, "lowest_empty": -4.0}}, "dipole_e_Å": -0.27}, {"state": "the arriving gas", "is": "a molecule of BH₃", "lengths_Å": {"B112–H113": 1.19}, "stiff_vibrations_per_cm": [2560, 2691, 2692], "bonded_neighbours_Å": {"B112": "H114 1.19, H115 1.19, H113 1.19", "H113": "B112 1.19"}, "loewdin_charges_e": {"B112": 0.02, "H113": 0.06, "mean of all atoms": 0.05}, "homo_lumo_gap_eV": {"r²SCAN+rVV10": 6.27, "HSE06-D3(BJ)": 7.17}}, {"state": "the path's start", "is": "a minimum", "energy_eV": -1.26, "lengths_Å": {"B112–Ge3": 2.08, "H113–Ge110": 3.54, "B112–H113": 1.21, "Ge110–Ge4": 2.64}, "stiff_vibrations_per_cm": [2408, 2472, 2489], "bonded_neighbours_Å": {"Ge3": "B112 2.08, Ge14 2.45, Ge17 2.45, Ge15 2.45", "Ge4": "Ge16 2.49, Ge13 2.50, Ge18 2.50, Ge110 2.64", "Ge110": "Ge16 2.60, Ge2 2.62, Ge6 2.62, Ge4 2.64", "B112": "H114 1.21, H115 1.21, H113 1.21, Ge3 2.08", "H113": "B112 1.21"}, "loewdin_charges_e": {"Ge3": 0.25, "Ge4": 0.02, "Ge110": 0.16, "B112": -0.58, "H113": 0.03, "mean of all atoms": 0.03}, "gap_eV": {"r²SCAN+rVV10": 0.6, "HSE06-D3(BJ)": 0.88}, "dipole_e_Å": -0.7}, {"state": "saddle 1", "is": "a saddle", "energy_eV": -0.99, "lengths_Å": {"B112–Ge3": 2.09, "H113–Ge110": 1.89, "B112–H113": 1.3, "Ge110–Ge4": 3.53}, "angles_deg": {"H113–B112–Ge3": 99, "B112–H113–Ge110": 175, "Ge4–Ge110–H113": 165}, "imaginary_wavenumber_per_cm": 50, "stiff_vibrations_per_cm": [1905, 2497, 2578], "bonded_neighbours_Å": {"Ge3": "B112 2.09, Ge14 2.43, Ge17 2.44, Ge15 2.45", "Ge4": "Ge16 2.43, Ge13 2.47, Ge18 2.48", "Ge110": "H113 1.89, Ge2 2.58, Ge6 2.58, Ge16 2.85", "B112": "H114 1.20, H115 1.20, H113 1.30, Ge3 2.09", "H113": "B112 1.30, Ge110 1.89"}, "loewdin_charges_e": {"Ge3": 0.19, "Ge4": 0.0, "Ge110": 0.23, "B112": -0.46, "H113": 0.0, "mean of all atoms": 0.03}, "gap_eV": {"r²SCAN+rVV10": 0.47, "HSE06-D3(BJ)": 0.7}, "dipole_e_Å": -0.53}, {"state": "intermediate 1", "is": "a minimum", "energy_eV": -1.07, "lengths_Å": {"B112–Ge3": 2.08, "H113–Ge110": 1.76, "B112–H113": 1.32, "Ge110–Ge4": 4.21}, "other_bonds_since_the_reactants": "Ge16–Ge110 parted"}, {"state": "saddle 2", "is": "a saddle", "energy_eV": -0.22, "lengths_Å": {"B112–Ge3": 2.05, "H113–Ge110": 1.59, "B112–H113": 2.63, "Ge110–Ge4": 3.37}, "angles_deg": {"H113–B112–Ge3": 112, "B112–H113–Ge110": 122, "Ge4–Ge110–H113": 171}, "imaginary_wavenumber_per_cm": 163, "stiff_vibrations_per_cm": [1798, 2578, 2680], "bonded_neighbours_Å": {"Ge3": "B112 2.05, Ge14 2.43, Ge17 2.43, Ge15 2.45", "Ge4": "Ge16 2.45, Ge13 2.49, Ge18 2.49", "Ge110": "H113 1.59, Ge6 2.57, Ge2 2.57, Ge16 3.00", "B112": "H114 1.19, H115 1.19, Ge3 2.05", "H113": "Ge110 1.59"}, "loewdin_charges_e": {"Ge3": 0.12, "Ge4": 0.09, "Ge110": 0.04, "B112": -0.15, "H113": -0.05, "mean of all atoms": 0.03}, "gap_eV": {"r²SCAN+rVV10": 0.53, "HSE06-D3(BJ)": 0.79}, "dipole_e_Å": -0.32}, {"state": "the path's end", "is": "a minimum", "energy_eV": -0.66, "lengths_Å": {"B112–Ge3": 2.01, "H113–Ge110": 1.55, "B112–H113": 5.36, "Ge110–Ge4": 2.59}, "stiff_vibrations_per_cm": [1959, 2569, 2670], "bonded_neighbours_Å": {"Ge3": "B112 2.01, Ge14 2.42, Ge17 2.42, Ge15 2.48", "Ge4": "Ge16 2.47, Ge13 2.52, Ge18 2.52, Ge110 2.59", "Ge110": "H113 1.55, Ge2 2.58, Ge6 2.58, Ge4 2.59, Ge16 2.90", "B112": "H115 1.19, H114 1.19, Ge3 2.01", "H113": "Ge110 1.55"}, "loewdin_charges_e": {"Ge3": 0.13, "Ge4": 0.0, "Ge110": 0.16, "B112": -0.16, "H113": -0.03, "mean of all atoms": 0.03}, "gap_eV": {"r²SCAN+rVV10": 0.53, "HSE06-D3(BJ)": 0.8}, "dipole_e_Å": -0.19}]}, "structures": {"about": "Positions in Å of the reacting groups and the atoms that hold them, with the vacuum along +z. The slab is periodic in its plane, so two bonded atoms may be printed a cell apart. The minima and saddles are r²SCAN+rVV10's.", "the path's start": "Ge2 9.30 0.10 18.04; Ge3 5.78 2.00 18.53; Ge4 12.59 2.01 18.04; Ge6 9.30 3.92 18.04; Ge13 13.76 -0.14 17.51; Ge14 6.87 0.10 17.47; Ge15 3.57 2.01 17.47; Ge16 10.40 2.02 16.87; Ge17 6.87 3.92 17.47; Ge18 13.77 4.15 17.51; Ge110 10.37 2.00 19.48; B112 5.88 2.00 20.61; H113 7.09 2.00 20.79; H114 5.32 3.02 20.93; H115 5.32 0.97 20.92", "saddle 1": "Ge2 9.23 0.10 18.06; Ge3 5.87 2.00 18.41; Ge4 12.69 2.00 18.04; Ge6 9.22 3.91 18.06; Ge13 13.80 -0.14 17.50; Ge14 6.87 0.05 17.35; Ge15 3.58 2.01 17.53; Ge16 10.47 2.01 17.05; Ge17 6.87 3.96 17.35; Ge18 13.80 4.15 17.50; Ge110 9.61 2.01 19.76; B112 6.49 2.00 20.40; H113 7.77 2.01 20.21; H114 6.21 3.04 20.95; H115 6.22 0.96 20.94", "saddle 2": "Ge2 9.27 0.17 18.16; Ge3 5.84 2.00 18.29; Ge4 12.58 2.00 17.94; Ge6 9.27 3.84 18.16; Ge13 13.77 -0.14 17.52; Ge14 6.92 0.02 17.39; Ge15 3.52 2.00 17.49; Ge16 10.35 2.00 16.92; Ge17 6.92 3.99 17.39; Ge18 13.78 4.14 17.52; Ge110 9.81 2.00 19.87; B112 6.12 2.00 20.32; H113 8.66 2.00 20.97; H114 6.16 3.04 20.90; H115 6.16 0.96 20.90", "the path's end": "Ge2 9.38 0.20 18.10; Ge3 5.82 2.00 18.26; Ge4 12.45 2.00 18.11; Ge6 9.38 3.81 18.10; Ge13 13.71 -0.11 17.54; Ge14 6.95 0.01 17.47; Ge15 3.47 2.01 17.46; Ge16 10.39 2.01 16.77; Ge17 6.95 4.00 17.47; Ge18 13.71 4.11 17.54; Ge110 10.38 2.00 19.66; B112 5.08 1.99 20.13; H113 10.33 2.00 21.22; H114 4.80 3.03 20.65; H115 4.82 0.95 20.65"}, "notes_on_the_results": {"doubts": ["By intermediate 1, Ge16–Ge110 parted too. The equation doesn't show that, and the energies include it."]}, "run_times": ["relaxations with the learned potential PET-MAD and D3(BJ) (111 atoms): 57 s on 8 vCPUs (AMD EPYC).", "search for the step's paths with the learned potential PET-MAD and D3(BJ) (115 atoms): 1,095 s on 16 vCPUs (Intel Xeon).", "r²SCAN+rVV10 relaxation in our DFT code, with the learned potential PET-MAD choosing the steps, 5 runs (111 to 115 atoms): 116 to 418 s each on 16 vCPUs (AMD EPYC, AMD EPYC 9755, Intel Xeon).", "r²SCAN+rVV10 single point in our DFT code, with a search for lower electronic states, 10 runs (111 to 115 atoms): 327 to 977 s each on 16 vCPUs (AMD EPYC, AMD EPYC 9755, Intel Xeon).", "r²SCAN+rVV10 relaxation of a molecule in our DFT code, with the learned potential PET-MAD choosing the steps (4 atoms): 18 s on 8 vCPUs (AMD EPYC).", "r²SCAN+rVV10 single point of a molecule in our DFT code, with a search for lower electronic states (4 atoms): 20 s on 8 vCPUs (AMD EPYC).", "r²SCAN+rVV10 search for saddles and their ends in our DFT code, with the learned potential PET-MAD choosing the steps (115 atoms): 5,584 s on 16 vCPUs (AMD EPYC).", "search for the lowest product with the learned potential PET-MAD and D3(BJ) (115 atoms): 308 s on 16 vCPUs (AMD EPYC).", "rev-vdW-DF2 single point in our DFT code, with a search for lower electronic states, 2 runs (111 to 115 atoms): 245 to 445 s each on 16 vCPUs (AMD EPYC, Intel Xeon).", "RPBE single point in our DFT code, with a search for lower electronic states, 2 runs (111 to 115 atoms): 229 to 405 s each on 16 vCPUs (AMD EPYC, Intel Xeon).", "HSE06-D3(BJ) single point in our DFT code, with a search for lower electronic states (115 atoms): 45 s on one H100.", "rev-vdW-DF2 single point of a molecule in our DFT code, with a search for lower electronic states (4 atoms): 9 s on 8 vCPUs (AMD EPYC).", "RPBE single point of a molecule in our DFT code, with a search for lower electronic states (4 atoms): 6 s on 8 vCPUs (AMD EPYC).", "HSE06-D3(BJ) single point of a molecule in our DFT code, with a search for lower electronic states (4 atoms): 12 s on 8 vCPUs (AMD EPYC).", "HSE06-D3(BJ) single point in our DFT code, with a search for lower electronic states (111 atoms): 1,267 s on 32 vCPUs (Intel Xeon).", "rev-vdW-DF2 single points on 4 structures in our DFT code, with a search for lower electronic states (115 atoms): 2,618 s on 16 vCPUs (Intel Xeon).", "RPBE single points on 4 structures in our DFT code, with a search for lower electronic states (115 atoms): 2,209 s on 16 vCPUs (Intel Xeon).", "HSE06-D3(BJ) single points on 4 structures in our DFT code, with a search for lower electronic states (115 atoms): 6,249 s on 32 vCPUs (Intel Xeon).", "r²SCAN+rVV10 force constants by finite differences in our DFT code, 5 runs (111 to 115 atoms): 2,163 to 3,883 s each on 16 vCPUs (AMD EPYC, Intel Xeon).", "r²SCAN+rVV10 force constants by finite differences in our DFT code (4 atoms): 39 s on 8 vCPUs (AMD EPYC)."]}